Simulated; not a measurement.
{"formula": "In3GaO6", "space_group": "Ia-3", "property": "point defect", "of": {"defect": "Sm on In's site"}, "method": {"name": "HSE06 supercell at one k-point, with the atoms held where r²SCAN left them after a search in PBEsol, and corrected for its size, with the 4f electrons of Sm held in the core, as many as Sm³⁺ has", "program": "VASP 6.6.1, with our DFT code for the band gap and the permittivities, and pydefect 0.10.1 for the correction", "known_error": "This sort of defect wasn't checked systematically, but donors' levels deeper than 0.1 eV were 0.3 eV from measured ones on average, and anion vacancies' 0.5 eV; any level at which the 4f shell of Sm gains or loses an electron is missing, and so is any charge that needs one."}, "notes": ["An electron that might trap itself beside it wasn't sought.", "The remaining notes are on the crystal's structure and ground state.", "The gap of an oxide of Zn, Cd, In or tetravalent Sn in r²SCAN is often half the real one."], "caution": "Some of these results are doubtful; see the notes after them.", "values": {"stable_charges": null, "transition_levels": null}, "structure": {"cell": {"a": 9.935}, "sites": [["In", "24d", 0.2864, 0, 0.25], ["Ga", "8a", 0, 0, 0], ["O", "48e", 0.0868, 0.1331, 0.6291]], "relaxed_in": "r²SCAN", "starting_structure": "an ordered model of a disordered alloy, made by putting other elements into a structure from the Materials Project or the Crystallography Open Database and relaxing it with the learned potential PET-OMat"}, "ground_state": {"method": "r²SCAN", "program": "our DFT code", "energy_above_hull_meV_per_atom": 39, "magnetic_order": "none"}, "notes_on_the_results": {"notes": ["Charges from +2 to −2 were calculated, in a supercell of 80 atoms whose images lie 9.9 Å apart. There, at one mean-value k-point, away from Γ, VASP relaxed 14 defect structures with PBEsol, and then, with r²SCAN, the best at each charge that the defect held. A relaxation stops, often at its first step in the second functional, once it is predicted to gain under 4 meV more in the first or 8 meV in the second, and that gain is counted. One that runs out of steps may have up to 50 meV left. The size correction (after Kumagai and Oba) uses a static permittivity of 11.2.", "VASP then ran HSE06 on three of the defect's structures and on the perfect cell, with the atoms held. Those are the states that were stable in r²SCAN or might become so, and the hybrid hasn't tested any other charge. The valence-band top is the perfect cell's highest level, moved by r²SCAN's step from its k-point to the true top, and the gap of 2.7 eV is HSE06's by our DFT code.", "Its levels in HSE06 aren't settled, since the study in r²SCAN, with self-interaction taken out, traps a hole on it, and the hybrid binds it less than that study does, and by under 0.6 eV if at all, on a structure from that study.", "Counting from the valence-band top, the study from r²SCAN's energies, in the same gap, has (+1/0) at 0.49 eV. That study's energy at a charge of +1 isn't plain r²SCAN's, whose self-interaction tends to spread a carrier. The trapped hole's energy is taken from its orbital, as calculated in the same structure without that carrier. Not all of that study's levels are settled.", "These further numbers aren't settled. By HSE06's own states, at +2, +1 and 0, the metastable (+1/0) lies 0.24 eV above the valence-band top, and (+2/0) lies 0.29 eV above the valence-band top.", "The remaining notes are on the crystal's structure and ground state.", "Another structure of this formula, one from Alexandria in space group R-3, lies 19 meV per atom below the crystal."]}, "run_times": {"this_property": ["Our DFT code, r²SCAN single point (40 atoms, 3×3×3 k-mesh): 15 s on 4 vCPUs (Intel Xeon Platinum 8259CL).", "Our DFT code, HSE06 single point with band energies (40 atoms, 3×3×3 k-mesh, bands at 2 k-points): 2.5 min on 16 vCPUs (AMD EPYC).", "Our DFT code, r²SCAN single point with band energies (40 atoms, 32 k-points, bands at 4 k-points): 28 s on 4 vCPUs (AMD EPYC).", "Our DFT code, r²SCAN DFPT Γ-point phonons, permittivity and Born charges with their ground state (40 atoms, 32 k-points, 32-point k-mesh for the density and further k-points of its own for the field's response): 2.5 min on 16 vCPUs (AMD EPYC).", "pydefect, finite-size charge corrections, 22 runs: 2 to 5 s each on 4 vCPUs (AMD EPYC), summing to 62 s.", "Its runs, timed or not, include those on the perfect crystal, and the semilocal search for the defect's structures."]}}